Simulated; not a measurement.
{"kind": "the pinning of a ferroelectric domain wall by a point defect", "material": "AlN", "phase": "wurtzite (P6₃mc), whose non-polar parent has flat hexagonal layers. That phase is assumed, and needn't be the stable one, nor switch in practice", "condition": "on its own relaxed lattice", "wall": "180° wall on (10-10), the zigzag inversion boundary IDB*", "defect": "a vacancy of Al, with a charge of −3", "site": "at (0.333, 0.667, 0) of the non-polar parent's cell", "method": "Plane-wave PAW DFT at 0 K, with no applied field and no zero-point energy, in our DFT code, whose builds are named with the runs below. The main method is r²SCAN+rVV10, on whose forces the structures were relaxed. The periodic cell has 216 sites and two walls, and is 24 Å long. Its vectors are held at the clean cell's, midway through a step. The defect repeats every 9.3 Å along the wall, one to 93 Å², and every energy is for that area. A uniform background balances its charge, with no correction. Its images make a charged sheet, whose field can attract a wall that is more polarisable than a domain. One wall was put at 4 places, 2.7 Å apart. At each, the defect began on its own site, wherever the switching had carried that, and its diffusion wasn't searched. Deep in a domain the defect lies 7.2 Å or more from either wall. Each time DFT relaxed it, the learned potential PET-MAD then relaxed 11 shaken copies, and DFT tried the lowest other forms that it found, and those from the wall's other places, if any. A wall's stated distance leaves out any slide or lean of under a fifth of a step. At its lowest place, the host's moves and any empty site count from a clean cell whose wall lies only about there, which can shift them by 0.1 Å or more. A climbing elastic band joins each place to the next. It began on the clean wall's path, and on another too where PET-MAD found a lower one from other orders of the moving rows. The wall was held flat, so that all the rows of atoms in one plane reverse together, and PET-MAD proposed the band's steps. A wall that moves row by row meets lower barriers. The values in r²SCAN, PBEsol, LDA and HSE06 are single points on the main method's structures, stretched to each one's own lattice, which tend to agree better than separate relaxations would. Our DFT code's energies are on a shifted 2×2×1 k-mesh, at a cutoff of 540 eV (510 in HSE06). Its search for lower electronic states was on for each of those points, which were closed shells, without spin.", "numerical_checks": "For 55 cases in AlN, GaN and ZnO, a cell of 1.5 or 2 times the area, with longer columns, changed 54 bindings by 0.012 eV on average (7% of their mean size, and 0.15 eV at most, though some under 0.04 eV rose by half or more), and one by 0.22 eV, or 46% (GaN's N vacancy with a charge of +3, which took another form in the wider cell). But the barrier through the defect, less the clean wall's, fell in 46 of the 47 that have one, on average by about 100% of its mean size, and in nine enough to change its sign. For three defects in PbTiO₃, at 2.25 times the area, those two changes were 27% and 87%. For six at HfO₂'s Pbca wall, at twice the area, they were 7% and 104%, and for a charged vacancy the second changed sign. At another of HfO₂'s (010) walls three bindings fell by 8 to 38%, most for a charged vacancy that had held the wall partway through a step. So barriers, and such bindings, hold only for the cell that is named. Other walls of fluorites, and the niobates, hadn't been compared so. In 16 cases VASP's bindings on the same structures differed by 4% on average. Three times as many shaken copies changed none of 15 defects in AlN, HfO₂ and PbTiO₃ by over 1 meV, but shakes can miss a lower form altogether. Only fluorites can have had such starts, and the method says if they did. ", "series": ["The 180° wall on (10-10), the zigzag inversion boundary IDB*, in AlN, on its own relaxed lattice, with a defect at (0.333, 0.667, 0) of the non-polar parent's cell, in a supercell of 216 sites, changing the defect", "The 180° wall on (10-10), the zigzag inversion boundary IDB*, in AlN, with a vacancy of Al, with a charge of −3, at (0.333, 0.667, 0) of the non-polar parent's cell, changing the cell's width"], "lab_check": "No measured barrier or binding energy was found, nor any directly measured wall energy, so those are unchecked. The main method met five of six marks on walls' structure and gap, which were set beforehand. At GaN's (10-10) wall one domain's Ga layers lie 7.5 pm along c from the other's N layers, against a measured 8 ± 1 (7% less), and the wall expands by 4.7 pm, against 0 ± 4, which is the miss (1.7% of the planes' spacing; Labat et al., doi:10.1021/acsnano.5b03857). That plane is lower than (11-20), as is seen. The gap there is unchanged within 0.4%, where luminescence suggests a fall of 0.55% (arXiv:1607.04036). That met its mark only barely, so small changes of a gap shouldn't be trusted. In GaN with 31% Sc, the steps between facing columns are 2% larger for the metals, and 15% smaller for N, than those imaged in a film that its authors modelled at that share (arXiv:2312.08645).", "frame": "The wall lies in the xy plane, with the domain A above it and B below, and a step moves it upwards, so that B grows. From the non-polar parent, A's cations are shifted against its anions towards +x, and B's towards −x, and at a 90° wall both towards +z as well. A row is a line of atoms along x.", "meanings": "The binding energy is how far the lowest of the wall's places lies below the defect deep in the domain that it prefers. It's about zero or negative for a defect that repels the wall. The highest climb is the largest rise from any place to a later one as the wall passes, where steps beyond those calculated are taken to have the clean barrier.", "binding_energy_eV": {"r²SCAN+rVV10": 0.644, "r²SCAN": 0.624, "PBEsol": 0.63, "LDA": 0.653, "HSE06": 0.637}, "energy_deep_in_B_less_that_deep_in_A_eV": {"r²SCAN+rVV10": 0.0, "r²SCAN": 0.0, "PBEsol": 0.0, "LDA": 0.0, "HSE06": 0.0}, "clean_wall's_barrier_eV": {"r²SCAN+rVV10": 3.109, "r²SCAN": 3.11, "PBEsol": 2.868, "LDA": 2.976, "HSE06": 3.071}, "barrier_of_the_step_through_the_defect_upwards_and_downwards_eV": {"r²SCAN+rVV10": [2.591, 1.594], "r²SCAN": [2.594, 1.609], "PBEsol": [2.407, 1.452], "LDA": [2.488, 1.5], "HSE06": [2.567, 1.576]}, "highest_climb_to_pass_the_defect_upwards_and_downwards_eV": {"r²SCAN+rVV10": [3.804, 3.97], "r²SCAN": [3.786, 3.952], "PBEsol": [3.552, 3.697], "LDA": [3.681, 3.84], "HSE06": [3.764, 3.921]}, "agreement": "The methods agree on the sign of the defect's binding energy to the wall, and span 4% of the largest value. The methods agree on the sign of the barrier of the step through the defect, as the mean of its two directions, less the clean wall's, and span 8% of the largest value. The methods agree on the sign of the highest climb to pass the defect, in the harder direction, less the clean wall's barrier, and span 4% of the largest value.", "as_the_wall_passes": {"states": ["defect deep in A", "wall 3.6 Å below the defect", "top of band 1", "wall 0.9 Å below the defect", "top of band 2", "wall 1.8 Å above the defect", "top of band 3", "wall 4.5 Å above the defect", "defect deep in B"], "energies_eV": {"r²SCAN+rVV10": [0.0, -0.1, 3.327, -0.644, 1.948, 0.354, 3.16, 0.05, 0.0], "r²SCAN": [0.0, -0.103, 3.327, -0.624, 1.969, 0.36, 3.162, 0.05, 0.0], "PBEsol": [0.0, -0.082, 3.066, -0.631, 1.776, 0.324, 2.921, 0.045, 0.0], "LDA": [0.0, -0.085, 3.187, -0.653, 1.835, 0.334, 3.028, 0.047, 0.0], "HSE06": [0.0, -0.096, 3.284, -0.637, 1.93, 0.354, 3.126, 0.049, 0.0]}}, "in_r²SCAN+rVV10": {"clean_wall_energy_mJ_per_m2": 257, "single_domain": {"lattice_Å": {"a": 3.104, "c": 4.973}, "change_of_polarisation_as_the_wall_passes_by_Berry_phases_µC_per_cm2": 269.7}, "deep_in_A": {"a vacancy of Al": {"distances_of_the_nearest_counter_ions_from_the_empty_site_Å": [2.09, 2.09, 2.15, 2.16, 3.17]}, "furthest_move_of_a_host_atom": "N, by 0.27 Å"}, "deep_in_B": {"a vacancy of Al": {"distances_of_the_nearest_counter_ions_from_the_empty_site_Å": [2.09, 2.09, 2.15, 2.17, 3.17]}, "furthest_move_of_a_host_atom": "N, by 0.28 Å"}, "at_the_lowest_of_the_wall's_places": {"a vacancy of Al": {"distances_of_the_nearest_counter_ions_from_the_empty_site_Å": [2.03, 2.03, 2.06, 2.47, 3.18]}, "furthest_move_of_a_host_atom": "N, by 0.56 Å"}}, "from_the_last_filled_level_to_the_first_empty_one_on_the_k-mesh_deep_in_A_deep_in_B_and_at_the_lowest_place_eV": {"about": "The charged sheet bends the bands across this cell, which can narrow these by 1 eV or more, and in a squat cell its images can widen them. So they're neither the crystal's gap nor a lone defect's level.", "r²SCAN+rVV10": [2.84, 2.84, 2.96], "HSE06": [3.59, 3.59, 3.72], "with_the_walls_and_no_defect": {"r²SCAN+rVV10": 5.5, "HSE06": 6.26}}, "structure_in_r²SCAN+rVV10": {"about": "The atoms within 3.9 Å of the defect at the lowest of the wall's places, in Å from it.", "atoms": ["N -0.629 -1.676 0.949", "N -0.629 1.677 0.949", "N -0.057 0.000 -2.060", "N 2.467 0.000 -0.125", "Al 1.733 0.000 -1.796", "Al -2.426 -1.514 0.831", "Al -2.426 1.514 0.831", "Al 0.002 -1.542 2.607", "Al 0.002 1.543 2.607", "Al 2.493 -1.547 0.832", "Al 2.493 1.547 0.832", "Al -0.016 -3.059 0.009", "Al -0.016 3.059 0.009", "N -3.178 0.000 0.030", "Al -0.674 -1.529 -2.720", "Al -0.674 1.529 -2.720", "N -0.569 0.001 3.582", "N 1.913 -1.548 2.664", "N 1.913 1.549 2.663", "Al -3.150 0.000 -1.818", "N -0.103 -3.111 -1.902", "N -0.103 3.111 -1.902", "N 1.922 -3.108 -0.022", "N 1.922 3.109 -0.022"]}, "run_times": ["r²SCAN+rVV10 relaxation of the unit cell in our DFT code, with starts or steps proposed by the learned potential PET-MAD, and its Berry phases (4 atoms): 26 s on 8 vCPUs (AMD EPYC).", "r²SCAN+rVV10 relaxations and elastic bands of a clean wall in our DFT code, with starts or steps proposed by the learned potential PET-MAD (36 atoms): 259 s on 8 vCPUs (AMD EPYC).", "r²SCAN+rVV10 single points in our DFT code, with a search for lower electronic states, 3 runs (36 to 216 atoms): 39 to 658 s each on 8 vCPUs (AMD EPYC).", "r²SCAN+rVV10 relaxations and elastic bands of the clean wall in the defect's cell, in our DFT code, with starts or steps proposed by the learned potential PET-MAD (216 atoms): 1,138 s on 16 vCPUs (AMD EPYC).", "r²SCAN+rVV10 relaxations of the defect with the wall at one place, in our DFT code, with starts or steps proposed by the learned potential PET-MAD, 6 runs (215 atoms): 130 to 180 s each on 8 vCPUs (AMD EPYC).", "r²SCAN+rVV10 relaxations in our DFT code, where the defect's forms at the wall's places differed, from each other's (215 atoms): 346 s on 8 vCPUs (AMD EPYC).", "r²SCAN+rVV10 elastic bands of one step of the wall, in our DFT code, with starts or steps proposed by the learned potential PET-MAD, 3 runs (215 atoms): 1,536 to 1,897 s each on 8 vCPUs (AMD EPYC).", "r²SCAN relaxation of the unit cell in our DFT code, with starts or steps proposed by the learned potential PET-MAD, and its Berry phases (4 atoms): 22 s on 8 vCPUs (AMD EPYC).", "r²SCAN single points in our DFT code, with a search for lower electronic states, 2 runs (215 to 216 atoms): 166 to 298 s each on 8 vCPUs (AMD EPYC).", "PBEsol relaxation of the unit cell in our DFT code, with starts or steps proposed by the learned potential PET-MAD, and its Berry phases (4 atoms): 20 s on 8 vCPUs (AMD EPYC).", "PBEsol single points in our DFT code, with a search for lower electronic states, 2 runs (215 to 216 atoms): 149 to 244 s each on 8 vCPUs (AMD EPYC).", "LDA relaxation of the unit cell in our DFT code, with starts or steps proposed by the learned potential PET-MAD, and its Berry phases (4 atoms): 17 s on 8 vCPUs (AMD EPYC).", "LDA single points in our DFT code, with a search for lower electronic states, 2 runs (215 to 216 atoms): 111 to 215 s each on 8 vCPUs (AMD EPYC).", "HSE06 relaxation of the unit cell in our DFT code, with starts or steps proposed by the learned potential PET-MAD (4 atoms): 19 s on 8 vCPUs (AMD EPYC).", "HSE06 single points in our DFT code, with a search for lower electronic states, 2 runs (215 to 216 atoms): 57 to 109 s each on one H200."]}